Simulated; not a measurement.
{"conductor": "Ir (fcc)", "boundary": "Σ9 (114)[1-10] symmetric tilt boundary", "disorientation_deg": 38.9, "guest": "Ti", "series": ["The resistance that guests add to the Σ9 (114)[1-10] symmetric tilt boundary of Ir (fcc)", "The resistance that Ti adds to conductors' grain boundaries"], "method": "Landauer transmission at zero bias between two semi-infinite perfect crystals, from plane-wave PAW DFT in our DFT code, in r²SCAN, PBEsol, LAK (the meta-GGA of Lebeda, Aschebrock and Kümmel) and PBEsol+SOC (with spin–orbit coupling), all on one structure. The junction's potential comes from a slab of 117 atoms, with about 15 Å or more of each crystal, k-points that span 38 Å or more, a Gaussian smearing of 0.1 eV and no search for lower electronic states. Each crystal's potential comes from a bulk run of its own. The plane waves fade out smoothly around 570 eV in r²SCAN, 330 eV in PBEsol, 570 eV in LAK and 330 eV in PBEsol+SOC. The conductance per area, G, is averaged over the electrons' energies at 300 K, with the atoms at rest, and is summed over 497 inequivalent k-points in r²SCAN, which the program refined. With G₁ and G₂ the perfect crystals' ballistic conductances, the specific resistance is 1/G − (1/G₁ + 1/G₂)/2, a formula that takes the arriving electrons' directions to be randomised. 1 fΩ m² is 10⁻¹⁵ Ω m². Those sizes and methods are of the cell with 3.19 guests per nm². The clean boundary has the same cutoffs, in its own repeat.", "structure_found_by": "The clean boundary is flat, ordered and at 0 K. 18,417 trials on interatomic potentials, ranked by the learned potential PET-MAD, proposed its forms. r²SCAN relaxed the best in a periodic bicrystal, whose boundaries are about 12 Å apart, and this is the lowest that ended soundly, or the simplest that ties with it. It was then set between two perfect crystals at r²SCAN's lattice, which were held at the offset of that bicrystal's grains, and r²SCAN relaxed the 23 Å between them again, in a slab with about 7 Å or more of each. At 0.8 guests per nm², a learned potential proposed the guest's sites, r²SCAN relaxed 7 of them, and the lowest sound one was taken. Each denser cell starts from that site in a smaller repeat, with no new search, so it needn't be the lowest form at its coverage, and whether it would form wasn't calculated. Every cell was relaxed as a bicrystal with guests at one of its two boundaries, whose grains could part and slide, and then between perfect crystals as the clean one was. The guests are an ordered array, and not a random one. The dilute guest had no moment over 0.1 μB, so no cell has spin.", "tests": "On 15 ordered grain boundaries in 11 conductors, 25 Å of each crystal in the slab changed the resistance by at most 0.5%. Relaxing a region about 10 Å thicker around each of those boundaries changed its resistance by at most 2%. As a second code, SIESTA with TBtrans repeated 200 of our smaller ordered boundaries in PBEsol, on the same structures and by the same formula. Of those, 95 had a guest, and 183 were drawn at random. It gave no result on 2 more. Our DFT code's whole resistance differed from SIESTA's by a median 1.3%, and by at most 20%. In seven null tests, in which the guest was the host's own atom in a shaken supercell, the resistance came within 1.5% of the clean boundary's, and our margin for a real change is twice that. Without the refined run, what the guests add in the main method moved by a median 0.2% of the clean boundary's resistance, and by at most 3%, in 51 cells of 19 cases. A null test at copper's coherent twin was then 3.6% off, so without that run the margin is 7% at a boundary that reflects under a tenth.", "lab_check": "We found no usable measurement of what a known amount of an impurity adds to a boundary's resistance. On elemental metals' clean boundaries this method missed its lab check, as in earlier studies, since real polycrystals resisted up to several times as much.", "doubts": ["Some of these results are doubtful; see the notes after them."], "the_dilute_site": {"about": "In r²SCAN, PBEsol and RPBE, on r²SCAN's structures, scaled to each method's lattice, at a fixed length and at 0 K. A negative energy favours the boundary over the guest's lowest site in the bulk. In 20 tests, twice the area moved such an energy by about 0.04 eV on average (3 to 6% of the mean size), and by 0.2 eV at most. The lab check above isn't of these energies.", "sort": "in place of Ir", "distance_from_the_boundary's_plane_A": 1.98, "segregation_energy_eV": {"r²SCAN": -0.41, "PBEsol": -0.44, "RPBE": -0.42}}, "by_coverage": [{"guests_per_nm2": 0.8, "guests'_spacing_along_their_rows_and_between_those_A": [10.9, 11.5], "doubts": ["Some of these results are doubtful; see the notes after them."], "results": {"r²SCAN": {"specific_resistance_fOhm_m2": 0.583, "conductance_per_fOhm_m2": 0.9323, "perfect_crystal's_ballistic_conductance_per_fOhm_m2": 2.04, "percent_of_channels_reflected": 54.4, "program's_estimate_of_the_k_sum's_error_in_the_conductance_percent": 0.6}, "PBEsol": {"specific_resistance_fOhm_m2": 0.575, "conductance_per_fOhm_m2": 0.943, "perfect_crystal's_ballistic_conductance_per_fOhm_m2": 2.06, "percent_of_channels_reflected": 54.2, "program's_estimate_of_the_k_sum's_error_in_the_conductance_percent": 0.8}, "LAK": {"specific_resistance_fOhm_m2": 0.604, "conductance_per_fOhm_m2": 0.9083, "perfect_crystal's_ballistic_conductance_per_fOhm_m2": 2.01, "percent_of_channels_reflected": 54.9, "program's_estimate_of_the_k_sum's_error_in_the_conductance_percent": 0.6}, "PBEsol+SOC": {"specific_resistance_fOhm_m2": 0.622, "conductance_per_fOhm_m2": 0.8803, "perfect_crystal's_ballistic_conductance_per_fOhm_m2": 1.94, "percent_of_channels_reflected": 54.7, "program's_estimate_of_the_k_sum's_error_in_the_conductance_percent": 0.8}}, "clean_boundary's_specific_resistance_fOhm_m2": {"r²SCAN": 0.55, "PBEsol": 0.543, "LAK": 0.57, "PBEsol+SOC": 0.584}, "added_resistance_fOhm_m2": {"r²SCAN": 0.033, "PBEsol": 0.032, "LAK": 0.034, "PBEsol+SOC": 0.037}, "added_as_percent_of_the_clean": {"r²SCAN": 6, "PBEsol": 6, "LAK": 6, "PBEsol+SOC": 6}, "agreement": "All 4 methods with a value have it raise the resistance, by 6%.", "in_r²SCAN": {"guest's_neighbours_within_1.25_times_its_shortest_bonds_A": {"Ir": [2.67, 2.71, 2.71, 2.71, 2.71, 2.84, 2.84, 2.84, 2.87, 2.98, 2.98, 3.21, 3.21]}, "widening_over_the_clean_boundary_A": 0.0, "grains'_slide_from_the_start_A": 0.03, "largest_change_in_a_distance_under_3.5_A_from_the_start_A": 0.03, "guest's_Bader_charge_e": 1.65}, "notes_on_the_results": {"doubts": ["In r²SCAN and PBEsol and LAK and PBEsol+SOC this cell or the clean one lacks the second, refined self-consistent run, so their difference is less sure."]}}, {"guests_per_nm2": 3.19, "guests'_spacing_along_their_rows_and_between_those_A": [2.7, 11.5], "doubts": ["Some of these results are doubtful; see the notes after them."], "results": {"r²SCAN": {"specific_resistance_fOhm_m2": 0.74, "conductance_per_fOhm_m2": 0.8147, "perfect_crystal's_ballistic_conductance_per_fOhm_m2": 2.05, "percent_of_channels_reflected": 60.3, "program's_estimate_of_the_k_sum's_error_in_the_conductance_percent": 0.7}, "PBEsol": {"specific_resistance_fOhm_m2": 0.73, "conductance_per_fOhm_m2": 0.8238, "perfect_crystal's_ballistic_conductance_per_fOhm_m2": 2.06, "percent_of_channels_reflected": 60.1, "program's_estimate_of_the_k_sum's_error_in_the_conductance_percent": 0.8}, "LAK": {"specific_resistance_fOhm_m2": 0.769, "conductance_per_fOhm_m2": 0.7909, "perfect_crystal's_ballistic_conductance_per_fOhm_m2": 2.02, "percent_of_channels_reflected": 60.8, "program's_estimate_of_the_k_sum's_error_in_the_conductance_percent": 0.7}, "PBEsol+SOC": {"specific_resistance_fOhm_m2": 0.778, "conductance_per_fOhm_m2": 0.7744, "perfect_crystal's_ballistic_conductance_per_fOhm_m2": 1.95, "percent_of_channels_reflected": 60.3, "program's_estimate_of_the_k_sum's_error_in_the_conductance_percent": 0.7}}, "clean_boundary's_specific_resistance_fOhm_m2": {"r²SCAN": 0.55, "PBEsol": 0.543, "LAK": 0.57, "PBEsol+SOC": 0.584}, "added_resistance_fOhm_m2": {"r²SCAN": 0.19, "PBEsol": 0.187, "LAK": 0.199, "PBEsol+SOC": 0.194}, "added_as_percent_of_the_clean": {"r²SCAN": 35, "PBEsol": 34, "LAK": 35, "PBEsol+SOC": 33}, "agreement": "All 4 methods with a value have it raise the resistance, by 33% to 35%.", "in_r²SCAN": {"guest's_neighbours_within_1.25_times_its_shortest_bonds_A": {"Ti": [2.72, 2.72], "Ir": [2.73, 2.78, 2.78, 2.83, 2.85, 2.85, 2.87, 2.96, 2.96, 2.98, 2.98]}, "widening_over_the_clean_boundary_A": -0.1, "grains'_slide_from_the_start_A": 0.33, "largest_change_in_a_distance_under_3.5_A_from_the_start_A": 0.51, "guest's_Bader_charge_e": 1.46}, "notes_on_the_results": {"doubts": ["In r²SCAN and PBEsol and LAK and PBEsol+SOC this cell or the clean one lacks the second, refined self-consistent run, so their difference is less sure."]}}], "the_boundary": {"about": "In r²SCAN, for the clean boundary in the periodic bicrystal. A bond joins atoms within 3.28 Å. An atom is disturbed if its neighbours lie, as a root mean square, over a tenth of the shortest bond from their places in either grain.", "lattice_constants_A": [3.845, 3.845, 3.845], "energy_J_m2": 1.63, "excess_volume_A3_per_A2": 0.31, "repeat's_area_A2": 31.4, "the_boundary's_plane_is": "no mirror or glide plane", "disturbed_atoms_per_nm2": 38.3, "net_bonds_missing_per_nm2": 19.1, "shortest_distances_A": {"bicrystal": {"Ir–Ir": 2.56}, "bulk": {"Ir–Ir": 2.72}}}, "structure_at_3.19_guests_per_nm2": {"guest's_place_among_the_atoms_between_counted_from_0": 21, "repeat_in_the_plane_A": [[2.7188, 0.0, 0.0], [0.0, 11.5349, 0.0]], "lower_crystal": {"fills_the_heights_below_A": 0.019, "vectors_A": [[-2.7188, 0.0, 0.0], [0.0, -11.5349, 0.0], [1.3594, -4.4858, 0.4531]], "atoms_A": [["Ir", 2.04, 1.36, 5.683]]}, "atoms_between_A": [["Ir", 2.04, 9.052, 0.259], ["Ir", 0.68, 4.564, 0.695], ["Ir", 2.04, 0.077, 1.158], ["Ir", 0.68, 7.129, 1.605], ["Ir", 2.04, 2.638, 2.044], ["Ir", 0.68, 9.702, 2.534], ["Ir", 2.04, 5.202, 2.947], ["Ir", 0.68, 0.725, 3.425], ["Ir", 2.04, 7.775, 3.879], ["Ir", 0.68, 3.267, 4.302], ["Ir", 2.04, 10.342, 4.791], ["Ir", 0.68, 5.848, 5.189], ["Ir", 2.04, 1.349, 5.727], ["Ir", 0.68, 8.451, 6.154], ["Ir", 2.04, 3.933, 6.521], ["Ir", 0.68, 10.982, 7.129], ["Ir", 2.04, 6.512, 7.441], ["Ir", 0.68, 1.914, 7.985], ["Ir", 2.04, 9.096, 8.455], ["Ir", 0.68, 4.587, 8.669], ["Ir", 0.68, 7.083, 9.709], ["Ti", 2.04, 0.095, 9.706], ["Ir", 2.04, 2.798, 10.076], ["Ir", 0.68, 9.447, 10.771], ["Ir", 0.68, 4.915, 11.217], ["Ir", 0.68, 1.53, 11.914], ["Ir", 2.04, 7.019, 12.071], ["Ir", 2.04, 10.854, 12.464], ["Ir", 2.04, 3.831, 13.137], ["Ir", 0.68, 8.751, 13.565], ["Ir", 2.04, 1.441, 14.198], ["Ir", 0.68, 5.97, 14.364], ["Ir", 2.04, 10.488, 15.102], ["Ir", 0.68, 3.41, 15.437], ["Ir", 2.04, 7.865, 15.793], ["Ir", 0.68, 0.854, 16.407], ["Ir", 2.04, 5.337, 16.713], ["Ir", 0.68, 9.793, 17.256], ["Ir", 2.04, 2.787, 17.721], ["Ir", 0.68, 7.251, 18.101], ["Ir", 2.04, 0.198, 18.637], ["Ir", 0.68, 4.713, 19.016], ["Ir", 2.04, 9.168, 19.501], ["Ir", 0.68, 2.13, 19.967], ["Ir", 2.04, 6.619, 20.386], ["Ir", 0.68, 11.09, 20.877], ["Ir", 2.04, 4.058, 21.302], ["Ir", 0.68, 8.531, 21.772], ["Ir", 2.04, 1.485, 22.22], ["Ir", 0.68, 5.974, 22.658], ["Ir", 2.04, 10.454, 23.13]], "upper_crystal": {"fills_the_heights_above_A": 23.351, "vectors_A": [[2.7188, 0.0, 0.0], [0.0, 11.5349, 0.0], [-1.3594, 4.4858, 0.4531]], "atoms_A": [["Ir", 0.68, 9.815, 17.234]]}}, "notes_on_the_results": {"doubts": ["Few or none of the search's random starts led straight to this form, so a lower one may well exist."]}, "run_times": ["r²SCAN relaxation between two leads, in our DFT code (81 atoms): 20 s on one H200.", "r²SCAN relaxation of a bicrystal and its third vector, in our DFT code, 2 runs (200 atoms): 287 to 564 s each on 32 vCPUs (AMD EPYC).", "r²SCAN relaxation between two leads, in our DFT code, in which at least one calculation stopped for want of memory: 518 s on 32 vCPUs (AMD EPYC).", "r²SCAN relaxation between two leads, in our DFT code (324 atoms): 94 s on one H100.", "r²SCAN transmission in our DFT code (468 atoms): 2,901 s on one H100.", "PBEsol transmission in our DFT code (468 atoms): 1,137 s on one H100.", "LAK transmission in our DFT code (468 atoms): 3,814 s on one H100.", "transmission in our DFT code, with no result as it ran out of memory: 290 s on one H100.", "PBEsol+SOC transmission in our DFT code, in which at least one calculation stopped for want of memory: 16 s on 32 vCPUs (Intel Xeon).", "PBEsol+SOC transmission in our DFT code, 3 runs (117 to 468 atoms): 280 to 15,103 s each on one H100.", "r²SCAN transmission in our DFT code, 2 runs (117 atoms): 1,653 to 1,799 s each on 32 vCPUs (AMD EPYC, Intel Xeon).", "PBEsol transmission in our DFT code, 2 runs (117 atoms): 1,522 to 1,664 s each on 32 vCPUs (Intel Xeon).", "LAK transmission in our DFT code, 2 runs (117 atoms): 1,402 to 1,569 s each on 32 vCPUs (AMD EPYC, AMD EPYC 9755).", "r²SCAN relaxation of a bicrystal and its third vector, in our DFT code, 2 runs (50 atoms): 148 to 261 s each on 16 vCPUs (AMD EPYC, Intel Xeon).", "r²SCAN relaxation between two leads, in our DFT code (81 atoms): 223 s on 32 vCPUs (AMD EPYC)."]}